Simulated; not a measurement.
{"formula": "Ba6Ru3O14", "space_group": "P3", "property": "magnetic ground state among collinear orders", "method": {"name": "r²SCAN", "program": "dft", "known_error": "On oxides and halides that come out as metals without a U in our tests, it told rightly whether a magnet has a net moment or is an antiferromagnet in 25 of 44, and gave moments to 32 of 38 that have no magnetic order."}, "notes": ["The moments are spins alone, and a site's is that within a sphere whose radius is about 0.4 of its atom's shortest bond. That holds only a third to three quarters of a 4d or 5d ion's spin.", "A label such as Ru1 counts that element's sites, in the structure's order.", "The polarisation is averaged over about 0.1 eV, and is negative since it favours the spin of the negative moments.", "Without a U, r²SCAN can turn an insulating oxide or halide with moments into a metal.", "r²SCAN can give a metal moments that are too large, or that the real one lacks, and can choose the wrong order."], "caution": "Some of these results are doubtful; see the notes after them.", "structure": {"cell": {"a": 9.552, "c": 5.222}, "sites": [["Ba", "3d", 0.0103, 0.44, 0], ["Ba", "3d", 0.3128, 0.2265, 0.4653], ["Ru", "1a", 0, 0, 0.0241], ["Ru", "1b", "1/3", "2/3", 0.5595], ["Ru", "1c", "2/3", "1/3", 0.7075], ["O", "1a", 0, 0, 0.6834], ["O", "1b", "1/3", "2/3", 0.2186], ["O", "3d", 0.0552, 0.1948, 0.1642], ["O", "3d", 0.1993, 0.7294, 0.6877], ["O", "3d", 0.4681, 0.2713, 0.9159], ["O", "3d", 0.5275, 0.1348, 0.5043]], "relaxed_in": "r²SCAN", "starting_structure": "a calculated one from the Alexandria database"}, "values": {"magnetic_order": "ferrimagnetic", "kind_of_order_is_decided_in_this_method": false, "net_moment_μB_per_formula_unit": 0.0, "site_moments_μB": {"Ru1": 0.54, "Ru2": 0.68, "Ru3": -1.55, "O1": 0.08, "O2": 0.13, "O3": [0.14, 0.11], "O4": 0.16, "O5": -0.12, "O6": -0.13}, "spin_polarisation_at_fermi_level_percent": -100, "whole_band_gap_of_the_insulating_spin_eV": 1.37, "list_of_orders": [{"order": "spins opposed in all of the Ru1–Ru1 pairs at 5.18 Å, 2/3 of the Ru2–Ru3 pairs at 5.59 Å and 2/3 of the Ru1–Ru3 pairs at 5.75 Å", "energy_meV_per_magnetic_atom": -6.6}, {"order": "spins opposed in none of the Ru1–Ru1 pairs at 5.18 Å, 2/3 of the Ru2–Ru3 pairs at 5.59 Å and 1/3 of the Ru1–Ru3 pairs at 5.75 Å", "energy_meV_per_magnetic_atom": -6.4}, {"order": "spins opposed in none of the Ru1–Ru1 pairs at 5.18 Å, 1/3 of the Ru2–Ru3 pairs at 5.59 Å and 2/3 of the Ru1–Ru3 pairs at 5.75 Å", "energy_meV_per_magnetic_atom": -6.1}, {"order": "the ground state's order (spins opposed in none of the Ru1–Ru1 pairs at 5.18 Å, all of the Ru2–Ru3 pairs at 5.59 Å and all of the Ru1–Ru3 pairs at 5.75 Å)", "energy_meV_per_magnetic_atom": -5.1}, {"order": "parallel spins", "energy_meV_per_magnetic_atom": 0}]}, "ground_state": {"method": "r²SCAN", "program": "dft", "energy_above_hull_meV_per_atom": 99}, "notes_on_the_results": {"notes": ["Another order lies about as low in the rougher runs, and the net moment is small, so the kind of order isn't decided.", "By their coarse meshes of k-points, the list's energies can be several meV off.", "Spins are parallel out to 5.22 Å, and opposed in all of the Ru2–Ru3 pairs at 5.57 Å and in all of the Ru1–Ru3 pairs at 5.76 Å.", "This is the lowest state found from 19 collinear starts. The list's distances and energies, per Ru, are from rougher runs with fewer k-points, on the structure to which parallel spins first relaxed. With the two compared states relaxed and with the full k-points, this state lies 5.6 meV per Ru below parallel spins. The order that is lowest in the list ends 2.2 meV per Ru above this one. The list leaves out further states, from −4.9 up.", "Parallel spins gain 12.6 meV per Ru on leaving the crystal's symmetry, under which the electrons share a degenerate level's orbitals equally. That comes from filling some of those orbitals rather than others, together with the distortion, and mostly from the filling if the atoms hardly move. The comparison of the orders allows for it.", "A distortion to a lower symmetry strains the crystal by up to 0.5% and shifts atoms by up to 0.08 Å, which is averaged out in the structure that is given.", "The ground state's Fermi level lies about 0.1 eV above a gap of about 0.5 eV, with 1 electron between them for every 23 atoms, and about 0.4 eV below a gap of about 0.3 eV, with 3 holes between them for every 23 atoms. It is a half-metal, with its gap in the spin of the positive moments.", "The ground state leaves out spin–orbit coupling, which is strong on Ru, and can change or remove the moments, and with them the order and any gap."]}}